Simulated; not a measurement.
{"formula": "Sr2P2Se6", "space_group": "P2_1/c", "property": "band gap under pressure", "method": {"name": "r²SCAN+rVV10, from cells of slightly less and more volume with the shape and atoms relaxed, at 0 K", "program": "dft", "known_error": "In our tests of r²SCAN on nine mostly stiff crystals without moments, the gap's dE/d ln V was on average 1.0 eV from the measured one and its dE/dP 7 meV per GPa, though a soft crystal's error per GPa can be many times that."}, "notes": ["The remaining notes are on the crystal's structure and ground state.", "The gap in r²SCAN+rVV10 is typically 20 to 30% too narrow, by our tests."], "caution": "Some of these results are doubtful; see the notes after them.", "values": {"gap_slope_with_pressure_meV_per_GPa": -4.3, "gap_slope_with_log_volume_eV": 0.14, "least_direct_gap_slope_with_log_volume_eV": 0.14, "hydrostatic_bulk_modulus_GPa": 33.1}, "structure": {"cell": {"a": 6.984, "b": 7.794, "c": 11.883, "beta": 124.42}, "sites": [["Sr", "4e", 0.213, 0.1084, 0.2511], ["P", "4e", 0.1227, 0.6064, 0.0636], ["Se", "4e", 0.109, 0.1965, 0.9461], ["Se", "4e", 0.28, 0.6996, 0.959], ["Se", "4e", 0.3676, 0.0018, 0.7655]], "relaxed_in": "r²SCAN+rVV10", "starting_structure": "a measured one from the Crystallography Open Database"}, "ground_state": {"method": "r²SCAN+rVV10", "program": "dft", "energy_above_hull_meV_per_atom": 0, "band_gap_eV": 2.57, "magnetic_order": "none"}, "notes_on_the_results": {"notes": ["With 2% less and more volume (steps of 0.02 in ln V), and the shape and atoms relaxed, the pressure changes by +0.70 and −0.63 GPa, which is a bulk modulus of 33.1 GPa. Each 1% of volume changes a by 0.38%, b by 0.37% and c by 0.28%, and the angles too.", "The r²SCAN+rVV10 gap changes by −3 meV when squeezed and by +3 meV when stretched, so dE/d ln V is 0.14 eV and dE/dP is −4.3 meV per GPa.", "The gap stays direct, so the least direct gap has nearly the same slope.", "A slope of under 1 eV in the volume is within the method's error, so even its sign is unsure."]}, "run_times": {"this_property": ["r²SCAN+rVV10 relaxation in a fixed cell, 7 runs (20 atoms, 72 k-points): from 18 s (1 step) to 54 s (5 steps) on 16 vCPUs (AMD EPYC), summing to 4.4 min.", "r²SCAN+rVV10 single point with band energies, 3 runs (20 atoms, 24 k-points, bands at 40 k-points): 11 to 20 s each on 16 vCPUs (AMD EPYC), summing to 48 s.", "Together these used 83 vCPU-minutes."]}}